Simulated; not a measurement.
{"formula": "GaAlSb2", "space_group": "I-42d", "property": "point defect", "of": {"defect": "C on Sb's site"}, "method": {"name": "r²SCAN+rVV10 supercell at one k-point, searched from several starting structures in PBEsol, corrected for its size, and set against HSE06's band edges", "program": "VASP 6.6.1, with our DFT code for the band edges and the permittivity, and pydefect 0.10.1 for the correction", "known_error": "Twenty-four acceptors' levels were 0.26 eV from measured ones on average, and mostly too deep; formation energies were 0.5 eV off for Schottky and Frenkel pairs, nearly all in halides, and a like calculation of neutral oxygen vacancies was 0.8 eV off."}, "notes": ["Charges from +1 to −1 were calculated, in a supercell of 48 atoms whose images lie 11.5 Å apart. There, at one mean-value k-point, away from Γ, VASP relaxed six defect structures with PBEsol, and then, with r²SCAN+rVV10, the best at each charge that the defect held. A relaxation stops, often at its first step in the second functional, once it is predicted to gain under 4 meV more in the first or 8 meV in the second, and that gain is counted. One that runs out of steps may have up to 50 meV left. The size correction (after Kumagai and Oba) uses a static permittivity of 13.4 to 13.5 by axis.", "Only the nearest neighbours are listed, so longer bonds may be left out.", "The remaining notes are on the crystal's structure and ground state.", "Without spin–orbit coupling, a narrow gap in r²SCAN+rVV10 of a compound of Sb, Te, Hg or Tl can be too wide as well as too narrow.", "With spin–orbit coupling a gap in r²SCAN+rVV10 is usually too narrow, so it needn't be nearer the real one than the gap without."], "structure": {"cell": {"a": 6.141, "c": 12.228}, "sites": [["Ga", "4a", 0, 0, 0], ["Al", "4b", 0, 0, 0.5], ["Sb", "8d", 0.2476, 0.25, 0.125]], "relaxed_in": "r²SCAN+rVV10", "starting_structure": "a calculated one from the Alexandria database"}, "values": {"host_band_gap_eV": 1.42, "stable_charges": [0, -1], "transition_levels": [{"charges": "0/-1", "above_valence_band_eV": 0.02, "below_conduction_band_eV": 1.39, "kind": "shallow acceptor"}], "formation_energy_with_fermi_level_at_valence_band_top_eV": {"0": 2.48, "-1": 2.5}, "formation_energy_with_fermi_level_in_mid_gap_eV": 1.8, "growth_for_these_energies": {"favours_the_defect": "most", "chemical_potentials_from_elements_at_0_K_eV": {"C": 0.0, "Sb": -0.08}, "in_equilibrium_with": ["elemental C", "solid GaSb from the Materials Project", "solid Al₄C₃ from the Materials Project"]}}, "ground_state": {"method": "r²SCAN+rVV10", "program": "our DFT code", "energy_above_hull_meV_per_atom": 3, "magnetic_order": "none"}, "notes_on_the_results": {"notes": ["Aligned by the mean electrostatic potential, HSE06's valence-band top lies 0.17 eV below r²SCAN+rVV10's, and its conduction-band bottom 0.16 eV above r²SCAN+rVV10's, whose gap is 1.08 eV with the supercell's settings. These values leave out spin–orbit coupling, which narrows the ground state's gap by 0.21 eV. Unless it is said below, a deep level stays put while those edges move, so its depth changes by that edge's shift.", "The level (0/−1) is shallow: no deeper state of its hole was found by a search that began in PBEsol, and a hydrogen-like model with a calculated band mass of 0.32 free-electron masses binds it by roughly 0.024 eV.", "At a charge of −1, it has 2 Al at 2.03 Å and 2 Ga at 2.09 Å, where Sb had 2 Ga at 2.65 Å and 2 Al at 2.66 Å.", "These energies put the crystal 3 meV per atom above its competing phases of other formulas, which is within the functional's error, so it is taken as level with them, which narrows the chemical potentials' range or fixes them."]}, "run_times": {"this_property": ["Our DFT code, r²SCAN single point, 2 runs (8 atoms): 7 s (36 k-points) and 7 s (200 k-points) on 4 vCPUs (AMD EPYC).", "Our DFT code, r²SCAN single point with band energies, 3 runs (8 atoms): from 7 s (75 k-points, bands at 4 k-points) to 10 s (36 k-points, bands at 49 k-points) on 4 vCPUs (AMD EPYC), summing to 25 s.", "Our DFT code, HSE06 single point with band energies (8 atoms, 75 k-points, bands at 5 k-points): 89 s on 16 vCPUs (AMD EPYC).", "Our DFT code, r²SCAN DFPT Γ-point phonons, permittivity and Born charges with their ground state (8 atoms, 5×5×5 k-mesh, 9×9×9 k-mesh for the density and further k-points of its own for the field's response): 80 s on 16 vCPUs (AMD EPYC).", "pydefect, finite-size charge corrections, 5 runs: 2 to 4 s each on 4 vCPUs, summing to 13 s.", "Its runs, timed or not, include those on the perfect crystal, and any on an element, but not those behind its hull of competing phases."]}}